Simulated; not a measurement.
{"formula": "La2ThPN5", "space_group": "I4/mcm", "property": "orbital make-up of the electronic states", "method": {"name": "r²SCAN, with Löwdin's projections of the states", "program": "our DFT code", "known_error": "In our tests on 61 crystals, our DFT code and VASP agreed within 0.05 eV on a centre and 1 point on a share nine times in ten, but another choice of orbitals often changes a share by 10 to 60% of itself, and typically moves a centre by 0.1 eV, or by 0.3 for an early metal's d and 0.7 for a metal's p."}, "notes": ["Our DFT code projects the states on free atoms' orbitals, made orthogonal by Löwdin's method, and our own script averages over energy, so counts and shares are approximate.", "A shell's centre is the mean energy of the middle 80% of its filled states, over all its element's atoms, and its marks are the means around their 10% and 90% points. Its count includes its share of the bonds, so a formally empty shell has one too.", "What a shell has below the lowest energy that is counted, as in the 2s bands of N, O and F, is left out, so its count can be short.", "Energies are from the valence-band top, and states are counted down to −12 eV. A shell may have gaps between its marks, so its centre is a mean and needn't be a level. Weight in a distant band can pull a mark far out, and the centre too.", "The shares of the highest filled and the lowest empty state are means over any states that are degenerate with them. Those within 0.3 eV can differ, since a flatter band nearby can outweigh that state.", "In reality the 5f states of Th are much changed by spin–orbit coupling and by correlation, which are left out, so their figures are only a rough guide.", "The rest of the states lies in shells that aren't named, such as most elements' outer s, or in no orbital, as between the atoms. Most metals' empty p shells aren't projected on, so their neighbours' counts and shares take in part of that weight.", "The d shells of La and Th are wide enough to take in part of the neighbours' states, so their weight in the filled states can be too high.", "The f shell of La is empty in the free atom, so its count is mixed in from other states, and its weight in the filled states depends much on the projection.", "The f shell of Th is empty in the free atom, so its count is mixed in from other states, and its weight in the filled states depends much on the projection.", "These states are calculated without spin–orbit coupling, which would split Th 5f and Th 6d.", "The remaining notes are on the crystal's structure and ground state.", "The gap in r²SCAN is typically 20 to 30% too narrow, by our tests."], "values": {"filled_shells": {"La 5d": {"electrons_per_atom": 1.4, "centre_eV": -3.06, "lower_mark_eV": -6.8, "upper_mark_eV": -1.0}, "La 4f": {"electrons_per_atom": 0.3, "centre_eV": -1.89, "lower_mark_eV": -5.1, "upper_mark_eV": -0.4}, "Th 6d": {"electrons_per_atom": 1.6, "centre_eV": -3.05, "lower_mark_eV": -5.7, "upper_mark_eV": -1.4}, "Th 5f": {"electrons_per_atom": 0.6, "centre_eV": -1.87, "lower_mark_eV": -4.7, "upper_mark_eV": -0.6}, "P 3p": {"electrons_per_atom": 1.1, "centre_eV": -5.33, "lower_mark_eV": -5.8, "upper_mark_eV": -4.5}, "N 2p": {"electrons_per_atom": 4.1, "centre_eV": -2.67, "lower_mark_eV": -5.6, "upper_mark_eV": -0.8}}, "shares_within_0.3_eV_of_the_valence_band_top_percent": {"N 2p": 77, "La 5d": 6, "La 4f": 5, "Th 5f": 4, "the rest": 7}, "shares_within_0.3_eV_of_the_conduction_band_bottom_percent": {"La 5d": 55, "Th 6d": 14, "Th 5f": 9, "N 2p": 7, "La 4f": 5, "P 3p": 3, "the rest": 7}, "shares_of_the_highest_filled_state_percent": {"N 2p": 79, "Th 5f": 5, "La 4f": 5, "La 5d": 3, "the rest": 8}, "shares_of_the_lowest_empty_state_percent": {"La 5d": 70, "Th 5f": 8, "N 2p": 7, "P 3p": 5, "La 4f": 1, "the rest": 9}}, "structure": {"cell": {"a": 6.755, "c": 11.035}, "sites": [["La", "8h", 0.1756, 0.6756, 0], ["Th", "4a", 0, 0, 0.25], ["P", "4b", 0, 0.5, 0.25], ["N", "4c", 0, 0, 0], ["N", "16l", 0.1379, 0.6379, 0.34]], "relaxed_in": "r²SCAN", "starting_structure": "a calculated one from the Alexandria database"}, "ground_state": {"method": "r²SCAN", "program": "our DFT code", "energy_above_hull_meV_per_atom": 1, "magnetic_order": "none"}, "notes_on_the_results": {"notes": ["r²SCAN puts the empty f levels of La and Th too low, so their share of the lowest empty states can be too high."]}, "run_times": {"this_property": ["Our DFT code, r²SCAN single point with density of states (18 atoms, 5×5×5 k-mesh, 10×10×10 k-mesh for the density of states): 12 s on 16 vCPUs (AMD EPYC)."]}}